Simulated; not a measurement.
{"formula": "Ba2Au4AlSi3", "space_group": "P-4m2", "property": "plasma frequency and Fermi velocity", "method": {"name": "r²SCAN", "program": "The DFT code and BoltzTraP2 26.3.1", "known_error": "In our tests on 28 metals, its plasma frequencies missed the measured ones by 13% in the median and were mostly too high, most of all in the magnets Fe and FeSn, at 1.7 and 2.6 times the measured."}, "notes": ["BoltzTraP2 interpolated the bands from 234 irreducible k-points. The sums over the Fermi surface are at 300 K, without spin–orbit coupling. The plasma frequency is Drude's, unscreened. All electrons are taken to have one mean free path λ, which isn't calculated. Correlations that make electrons heavier are left out."], "structure": {"cell": {"a": 4.504, "c": 10.599}, "sites": [["Ba", "2g", 0, 0.5, 0.2467], ["Au", "1a", 0, 0, 0], ["Au", "1b", 0.5, 0.5, 0], ["Au", "2g", 0, 0.5, 0.6237], ["Al", "1c", 0.5, 0.5, 0.5], ["Si", "1d", 0, 0, 0.5], ["Si", "2g", 0, 0.5, 0.8739]], "relaxed_in": "r²SCAN", "starting_structure": "a calculated one from the Alexandria database"}, "values": {"plasma_frequency_eV": 4.83, "rms_fermi_velocity_1e5_m_per_s": 7.0, "resistivity_times_mean_free_path_1e-16_ohm_m2": 15.1, "lowest_plasma_frequency_eV": 4.17, "highest_plasma_frequency_eV": 5.13, "resistivity_times_mean_free_path_along_best_axis_1e-16_ohm_m2": 13.1, "resistivity_times_mean_free_path_along_worst_axis_1e-16_ohm_m2": 21.6}, "ground_state": {"method": "r²SCAN", "program": "dft", "energy_above_hull_meV_per_atom": 66, "magnetic_order": "none"}, "notes_on_the_results": {"notes": ["The plasma frequency is 5.13 eV in the ab plane and 4.17 along c, with a root mean square of 4.83. On their own k-mesh, these sums have 0.39 states per eV and atom at the Fermi level.", "The resistivity times λ is 13.1 × 10⁻¹⁶ Ω m² in the ab plane and 21.6 along c, with a harmonic mean of 15.1."]}, "run_times": {"this_property": ["r²SCAN single point with band energies (10 atoms, 216 k-points, bands at 42 k-points): 23 s on 4 vCPUs (AMD EPYC).", "r²SCAN single point with band energies, 4 runs (10 atoms, 216 k-points): from 17 s (bands at 105 k-points) to 33 s (bands at 320 k-points) on 16 vCPUs (AMD EPYC), summing to 1.7 min.", "BoltzTraP2, band interpolation and Boltzmann transport, 3 runs (10 atoms, 6 bands): from 7 s (42 irreducible k-points) to 9 s (234 irreducible k-points) on 4 vCPUs (AMD EPYC), summing to 24 s.", "Together these used 30 vCPU-minutes."]}}